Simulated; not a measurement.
{"formula": "PbBeF4", "space_group": "Pnma", "property": "surface energy and band edges", "of": {"face": "(1 1 0)", "termination": "Be, with F at 0.34 Å beneath it as cut"}, "method": {"name": "r²SCAN+rVV10 on a slab", "program": "dft"}, "notes": ["The cut breaks 2.8 Be–F (1.53 Å) and 2.8 Pb–F (2.32 Å) bonds per nm², besides 8.4 Pb–F (2.90 to 2.91 Å) contacts, for the two new faces together.", "The slab is bare and stoichiometric. A learned potential (PET-OMat) chose its cut and starting positions, from which r²SCAN+rVV10 relaxed it, with its middle held.", "The values leave out spin–orbit coupling.", "The remaining notes are on the crystal's structure and ground state.", "Without spin–orbit coupling, the gap in r²SCAN+rVV10 of a halide of Tl or Pb is typically about 10% too narrow.", "With spin–orbit coupling a gap in r²SCAN+rVV10 is usually too narrow, so it needn't be nearer the real one than the gap without."], "caution": "Some of these results are doubtful; see the notes after them.", "values": {"surface_energy_J_per_m2": null, "ionisation_energy_eV": null, "electron_affinity_eV": null}, "structure": {"cell": {"a": 8.736, "b": 5.334, "c": 6.996}, "sites": [["Pb", "4c", 0.2428, 0.25, 0.2512], ["Be", "4c", 0.0584, 0.25, 0.764], ["F", "4c", 0.1328, 0.25, 0.5622], ["F", "4c", 0.2003, 0.25, 0.9021], ["F", "8d", -0.0329, 0.0091, 0.7954]], "relaxed_in": "r²SCAN+rVV10", "starting_structure": "a calculated one from the Materials Project", "slab": {"atoms": 120, "thickness_A": 22.8, "surface_cell": {"a": 7.0, "b": 10.24, "gamma": 90.0}}}, "ground_state": {"method": "r²SCAN+rVV10", "program": "dft", "energy_above_hull_meV_per_atom": 58, "magnetic_order": "none"}, "notes_on_the_results": {"notes": ["More than 3.5 Å below the face, neighbouring atoms move 0.7 Å against each other as the slab relaxes, so it may no longer be a piece of this crystal. So its figures are unreliable, and none is given as a value.", "The remaining notes are on the crystal's structure and ground state.", "The crystal's relaxation moved far from the starting structure.", "The crystal lies 58 meV per atom above another structure of this formula, one built by analogy with a form of SrBeF₄, in space group P2_1/c."], "on_the_method": {"known_error": "None applies, since it gives no value."}}, "run_times": {"this_property": ["The learned potential PET-OMat, first guess at the structure, which DFT may not use (24 atoms): 9 s on 4 vCPUs (Intel Xeon).", "The learned potential PET-OMat, screening and relaxations of candidate slabs, 3 runs (at most 128 atoms): from 3.3 min (1 face) to 14 min (13 faces) on 16 vCPUs, summing to 21 min.", "r²SCAN+rVV10 relaxation in a fixed cell, 10 runs (cell with vacuum): from 44 s (72 atoms, 9 k-points, 7 steps) to 4.5 min (144 atoms, 6 k-points, 17 steps) on 16 vCPUs (Intel Xeon), summing to 23 min.", "r²SCAN+rVV10 single point, 10 runs (cell with vacuum): from 30 s (72 atoms, 6 k-points) to 1.9 min (120 atoms, 6 k-points) on 16 vCPUs (Intel Xeon), summing to 9.5 min.", "r²SCAN+rVV10 single point, 4 runs: from 19 s (24 atoms, 48 k-points) to 64 s (48 atoms, 6 k-points, cell with vacuum) on 4 vCPUs (Intel Xeon), summing to 2.0 min.", "r²SCAN+rVV10 single point with band energies, 5 runs (cell with vacuum): from 83 s (72 atoms, 12 k-points, bands at 22 k-points) to 3.9 min (144 atoms, 6 k-points, bands at 14 k-points) on 16 vCPUs (Intel Xeon), summing to 13 min.", "r²SCAN+rVV10 single point with band energies (24 atoms, 24 k-points, bands at 1 k-point): 14 s on 4 vCPUs (Intel Xeon).", "HSE06 single point with band energies (24 atoms, 24 k-points, bands at 2 k-points): 21 s on 16 vCPUs (Intel Xeon).", "HSE06 single point (48 atoms, 6 k-points, cell with vacuum): 98 s on 16 vCPUs (Intel Xeon).", "Together these used 19 vCPU-hours.", "These runs were for 5 cuts of its faces together."]}}